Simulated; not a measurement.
{"formula": "C12H24Al2F12N24Zn3", "space_group": "R-3", "property": "orbital make-up of the electronic states", "method": {"name": "r²SCAN+rVV10, with Löwdin's projections of the states", "program": "our DFT code", "known_error": "In our tests on 61 crystals, our DFT code and VASP agreed within 0.05 eV on a centre and 1 point on a share nine times in ten, but another choice of orbitals often changes a share by 10 to 60% of itself, and typically moves a centre by 0.1 eV, or by 0.3 for an early metal's d and 0.7 for a metal's p."}, "notes": ["Our DFT code projects the states on free atoms' orbitals, made orthogonal by Löwdin's method, and our own script averages over energy, so counts and shares are approximate.", "A shell's centre is the mean energy of the middle 80% of its filled states, over all its element's atoms, and its marks are the means around their 10% and 90% points. Its count includes its share of the bonds, so a formally empty shell has one too.", "In our tests against measurement (in arXiv:1505.05245 and arXiv:2007.11150), r²SCAN put the d states of Zn and Cd 1.6 to 3.2 eV too high.", "Energies are from the valence-band top, and states are counted down to −12 eV, or −17 for Zn 3d. A shell may have gaps between its marks, so its centre is a mean and needn't be a level. Weight in a distant band can pull a mark far out, and the centre too.", "The shares of the highest filled and the lowest empty state are means over any states that are degenerate with them. Those within 0.3 eV can differ, since a flatter band nearby can outweigh that state.", "The rest of the states lies in shells that aren't named, such as most elements' outer s, or in no orbital, as between the atoms. Most metals' empty p shells aren't projected on, so their neighbours' counts and shares take in part of that weight.", "The remaining notes are on the crystal's structure and ground state.", "In a crystal of molecules, the gap in r²SCAN+rVV10 was typically 35 to 45% narrower than by G₀W₀ in our tests."], "caution": "Some of these results are doubtful; see the notes after them.", "values": {"filled_shells": {"Zn 3d": {"electrons_per_atom": 10.0, "centre_eV": -4.64, "lower_mark_eV": -5.6, "upper_mark_eV": -2.3}, "Al 3p": {"electrons_per_atom": 0.5, "centre_eV": -4.88, "lower_mark_eV": -6.0, "upper_mark_eV": -3.7}, "C 2p": {"electrons_per_atom": 2.2, "centre_eV": -6.27, "lower_mark_eV": -10.7, "upper_mark_eV": -1.7}, "N 2p": {"electrons_per_atom": 3.8, "centre_eV": -5.37, "lower_mark_eV": -10.6, "upper_mark_eV": -0.9}, "H 1s": {"electrons_per_atom": 0.5, "centre_eV": -7.91, "lower_mark_eV": -11.0, "upper_mark_eV": -5.6}, "F 2p": {"electrons_per_atom": 5.7, "centre_eV": -3.63, "lower_mark_eV": -5.6, "upper_mark_eV": -2.4}}, "shares_within_0.3_eV_of_the_valence_band_top_percent": {"N 2p": 78, "C 2p": 18, "Zn 3d": 1, "the rest": 3}, "shares_within_0.3_eV_of_the_conduction_band_bottom_percent": {"N 2p": 46, "C 2p": 45, "H 1s": 1, "the rest": 8}, "shares_of_the_highest_filled_state_percent": {"N 2p": 78, "C 2p": 19, "the rest": 2}, "shares_of_the_lowest_empty_state_percent": {"N 2p": 46, "C 2p": 44, "the rest": 9}}, "structure": {"cell": {"a": 12.471, "c": 17.267}, "sites": [["Zn", "3a", 0, 0, 0], ["Zn", "6c", 0, 0, 0.2071], ["Al", "6c", 0, 0, 0.3685], ["C", "18f", 0.0527, 0.5053, 0.7189], ["C", "18f", 0.0622, 0.4765, 0.8421], ["N", "18f", 0.0177, 0.5539, 0.2184], ["N", "18f", 0.0306, 0.4324, 0.9146], ["N", "18f", 0.042, 0.1572, 0.1501], ["N", "18f", 0.0662, 0.164, 0.0717], ["H", "18f", 0.0152, 0.4991, 0.6618], ["H", "18f", 0.0399, 0.2325, 0.2866], ["H", "18f", 0.0558, 0.5876, 0.0688], ["H", "18f", 0.0522, 0.8315, 0.552], ["F", "18f", 0.0516, 0.1315, 0.6986], ["F", "18f", 0.0557, 0.138, 0.4237]], "relaxed_in": "r²SCAN+rVV10", "starting_structure": "a measured one from the Crystallography Open Database"}, "ground_state": {"method": "r²SCAN+rVV10", "program": "our DFT code", "energy_above_hull_meV_per_atom": 97, "magnetic_order": "none"}, "notes_on_the_results": {"notes": ["What a shell has below the lowest energy that is counted, as in the 2s bands of N, O and F, is left out, so its count can be short. That limit may run through a band here, so the marks and centres of C 2p, N 2p and H 1s may depend on it."]}, "run_times": {"this_property": ["Our DFT code, r²SCAN+rVV10 single point with density of states (77 atoms, 3×3×3 k-mesh, 6×6×6 k-mesh for the density of states): 2.0 min on 16 vCPUs (Intel Xeon)."]}}